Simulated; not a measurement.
{"formula": "FeNi2Ir", "space_group": "P4/mmm", "property": "magnetic moments under pressure", "method": {"name": "r²SCAN, from cells of slightly less and more volume with the shape and atoms relaxed, at 0 K", "program": "dft", "known_error": "In our tests of r²SCAN on three strongly magnetic metals, the net moment's fall with pressure was within 12% of the measured one in two of them, but three times too small in YFe₂, and in 29 crystals whose d ln m/d ln V was 1 or more, another meta-GGA found no magnetic order in half, and typically differed by a factor of two in the rest."}, "notes": ["The values leave out spin–orbit coupling.", "The remaining notes are on the crystal's structure and ground state.", "r²SCAN puts the magnetic metals Cr, Fe and Co too low in energy beside many of their compounds, so one that has been made can seem unstable, most of all where that element is among its competing phases.", "r²SCAN can give a metal moments that are too large, or that the real one lacks, and can choose the wrong order."], "structure": {"cell": {"a": 3.606, "c": 3.689}, "sites": [["Fe", "1a", 0, 0, 0], ["Ni", "2e", 0, 0.5, 0.5], ["Ir", "1c", 0.5, 0.5, 0]], "relaxed_in": "r²SCAN", "starting_structure": "a calculated one from the Alexandria database"}, "values": {"log_moment_slope_with_log_volume": 0.7, "hydrostatic_bulk_modulus_GPa": 233}, "ground_state": {"method": "r²SCAN", "program": "dft", "energy_above_hull_meV_per_atom": 9, "magnetic_order": "ferromagnetic"}, "notes_on_the_results": {"notes": ["With 2% less and more volume (steps of 0.02 in ln V), and the shape and atoms relaxed, in the same magnetic order, the pressure changes by +4.90 and −4.43 GPa, which is a bulk modulus of 233 GPa. Each 1% of volume changes a by 0.33% and c by 0.33%.", "The integral of the spin density's size, which is 1.51 μB per atom, changes by −1.38% when squeezed and by +1.43% when stretched, so d ln m/d ln V is 0.70. The net moment changes by −0.063 and +0.067 μB per formula unit."]}, "run_times": {"this_property": ["r²SCAN relaxation in a fixed cell, 7 runs (4 atoms, 4,212 k-points, spin-polarised, 1 step): 8 to 14 s each on 16 vCPUs, summing to 80 s."]}}